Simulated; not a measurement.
{"formula": "NaLuS2", "space_group": "R-3m", "property": "point defect", "of": {"defect": "interstitial Na"}, "method": {"name": "r²SCAN supercell at one k-point, searched from several starting structures in PBEsol, corrected for its size, and set against HSE06's band edges", "program": "VASP 6.6.1, with our DFT code for the band edges and the permittivity, and pydefect 0.10.1 for the correction"}, "notes": ["Charges from +1 to −1 were calculated, in a supercell of 48 atoms whose images lie 10.4 Å apart. There, at one mean-value k-point, away from Γ, VASP relaxed six defect structures with PBEsol, and then, with r²SCAN, the best at each charge that the defect held. A relaxation stops, often at its first step in the second functional, once it is predicted to gain under 4 meV more in the first or 8 meV in the second, and that gain is counted. One that runs out of steps may have up to 50 meV left. The size correction (after Kumagai and Oba) uses a static permittivity of 8.2 to 14.1 by axis.", "Only its likeliest places were calculated, so a lower one may have been missed. Only the nearest neighbours are listed, so longer bonds may be left out. HSE06 often makes so wide a gap too narrow, by a few tenths of an eV or, in the widest, by over 2 eV, so levels may lie further from one edge or both than is given, and one just inside the true gap may be missed. The edges' error also passes into the formation energies of charged states, and of those with a shallow or localised carrier.", "The remaining notes are on the crystal's structure and ground state.", "The gap in r²SCAN is typically 20 to 30% too narrow, by our tests."], "structure": {"cell": {"a": 3.886, "c": 19.825}, "sites": [["Na", "3a", 0, 0, 0], ["Lu", "3b", 0, 0, 0.5], ["S", "6c", 0, 0, 0.2414]], "relaxed_in": "r²SCAN", "starting_structure": "a measured one from the Crystallography Open Database"}, "values": {"host_band_gap_eV": 3.28, "stable_charges": [1, 0], "transition_levels": [{"charges": "+1/0", "above_valence_band_eV": 3.23, "below_conduction_band_eV": 0.05, "kind": "shallow donor"}], "formation_energy_with_fermi_level_at_valence_band_top_eV": {"+1": -1.34, "0": 1.89}, "formation_energy_with_fermi_level_in_mid_gap_eV": 0.3, "growth_for_these_energies": {"favours_the_defect": "most", "chemical_potentials_from_elements_at_0_K_eV": {"Na": 0.0}, "in_equilibrium_with": ["elemental Na"]}, "opposite_growth": {"chemical_potentials_from_elements_at_0_K_eV": {"Na": -2.61}, "in_equilibrium_with": ["elemental S", "solid Lu₂S₃ (structure by analogy)"], "adds_to_formation_energy_eV": 2.61}}, "ground_state": {"method": "r²SCAN", "program": "our DFT code", "energy_above_hull_meV_per_atom": 0, "magnetic_order": "none"}, "notes_on_the_results": {"notes": ["Aligned by the mean electrostatic potential, HSE06's valence-band top lies 0.40 eV below r²SCAN's, and its conduction-band bottom 0.20 eV above r²SCAN's, whose gap is 2.68 eV with the supercell's settings. Unless it is said below, a deep level stays put while those edges move, so its depth changes by that edge's shift.", "The level (+1/0) is shallow: no deeper state of its electron was found by a search that began in PBEsol, and a hydrogen-like model with a calculated band mass of 0.52 free-electron masses binds it by roughly 0.05 eV.", "At a charge of +1, it has 4 S at 2.46 to 2.61 Å and 3 Na at 2.75 Å.", "With the Fermi level less than 1.34 eV above the valence-band top its energy is below zero, so it would form until it had pushed the Fermi level back."], "on_the_method": {"known_error": "This sort of defect wasn't checked systematically, but donors' levels deeper than 0.1 eV were 0.4 eV from measured ones on average, and anion vacancies' 0.6 eV; formation energies were 0.5 eV off for Schottky and Frenkel pairs, nearly all in halides, and a like calculation of neutral oxygen vacancies was 0.8 eV off."}}, "run_times": {"this_property": ["Our DFT code, r²SCAN single point (4 atoms, 108 k-points): 4 s on 4 vCPUs (Intel Xeon).", "Our DFT code, HSE06 single point (4 atoms, 108 k-points): 8 s on 16 vCPUs (AMD EPYC).", "Our DFT code, r²SCAN single point with band energies (4 atoms, 256 k-points, bands at 4 k-points): 8 s on 4 vCPUs (Intel Xeon).", "Our DFT code, r²SCAN DFPT Γ-point phonons, permittivity and Born charges with their ground state (4 atoms, 108 k-points, further k-points of its own for the field's response): 42 s on 4 vCPUs (Intel Xeon).", "pydefect, finite-size charge corrections, 6 runs: 2 to 4 s each on 4 vCPUs, summing to 14 s.", "Its runs, timed or not, include those on the perfect crystal, and any on an element, but not those behind its hull of competing phases."]}}